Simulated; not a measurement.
{"film": "hydrogenated amorphous silicon nitride (SiN:H) with 20% H", "guest": "K", "charge": "+1", "method": "Plane-wave PAW DFT in our DFT code, at Γ, in fixed periodic cells with one added atom of the guest. Many starts were proposed by a learned potential, and r²SCAN found every structure here, with a cutoff of 330 eV, coarse grids and a held total spin. Energies are single points at those structures, with a free spin and the program's search for lower electronic states, in r²SCAN, r²SCAN+rVV10 and PBEsol at 570 eV, and in HSE06 and DD-PBE0 at 510 eV. (The cutoffs are smooth, and the program's warnings quote their upper ends, 10% higher.) Another method may prefer another site, spin or path than r²SCAN's. DD-PBE0 is PBE0 with 1/ε∞ of exact exchange, here 0.28. A full shell with a wide gap was tested for a magnetic state only in r²SCAN. There is no spin–orbit coupling, and no thermal or zero-point term. A cell's highest filled and lowest empty Kohn–Sham levels are given where they lie at the guest, shifted for its images, which can put them outside the gap.", "cells": "The film is modelled by 5 periodic cells, with no surface, which were chosen from 12 for a low energy and a wide gap. Each was built from chosen groups, with no dangling bond, by Wooten, Winer and Weaire's bond switching on our own rough springs, at a chosen 2.5 g/cm³, so its chemistry is assumed, and a deposited film has more defects. The learned potential PET-MAD-S 1.6 then relaxed each, with or without a brief anneal, and kept whichever of 40 or more local disturbances lowered it, and r²SCAN+rVV10 relaxed it to zero stress. This record uses 4 of them. Once relaxed, the fourth has one twofold N.", "check_against_measurements": "This has only loose comparisons. r²SCAN's barrier of Cu⁺ is 31% over a tracer's 1.1 eV in a CVD nitride with 16% H (Gupta et al., Appl. Phys. Lett., 1992, where the charge is our assumption). Na⁺'s is nine times a fit to flat-band shifts, whose prefactor is too low for a hop in the bulk. In the method's main check, which it missed, singly charged ions' barriers in SiO₂ and As₂Se₃ were about a quarter too low.", "known_errors": "Cells' barriers scatter by a median 21% of their mean. A missed chain leaves a barrier too high, and a missed site too low. Searched twice as hard from another seed, 11 barriers under 2.8 eV moved by a mean of 7% (37% at worst). Higher ones are usually too high: 11 moved by a mean of 12% (39% at worst), mostly downwards. The RPA, at r²SCAN's structures, differed from 113 full shells' barriers by a mean of 4%, and VASP's r²SCAN from 14 barriers by 1%. In cells four times as large, 9 barriers at charge +1 moved by a mean of 1.4%, and 3 other saddles weren't found again. Real films have rarer and deeper traps, and other defects, than a few small cells do.", "film_alone": {"atoms_in_a_cell": {"Si": 44, "N": 62, "H": 26}, "density_g_per_cm3": 2.55, "r²SCAN_permittivity_at_Γ_as_a_median_of_three_cells": {"static": 6.71, "optical": 3.53}, "gap_at_Γ_eV": {"r²SCAN": 4.3, "r²SCAN+rVV10": 4.19, "PBEsol": 3.71, "HSE06": 5.17, "DD-PBE0": 6.19}, "flaws_summed_over_these_cells": {"N with 4 bonds": 1, "N with 2 bonds": 1}}, "definitions": "A cell's barrier is the highest top on the lowest chain of hops found that takes the guest from its lowest site to a site at least 10 Å away, and counts from the lowest site. The search, in r²SCAN, pulled the guest from the low sites in many directions, ran elastic bands between some of them, converged the saddles that mattered, and relaxed to both sides of each. The other methods were run only at the first site and r²SCAN's one or two highest tops, so they can miss their own highest. It's that atom's own barrier, with no field and no other defect. The charge is the whole cell's, and the barrier has no correction for its images. The film's strain energy is that of its atoms as they stand, with the guest taken away, over the untouched film. Its lasting change compares the last site with the first, each emptied and relaxed. Two of the film's atoms count as bonded up to 0.33 Å over their covalent radii's sum, unless both are Si, Ge, B or P and they share two or more N, O or C neighbours. A bond is listed as broken or made only if their distance also changes by over 0.5 Å, and a metal's contacts with metals, Si or Ge aren't listed.", "this_charge's_mean_energy_over_the_stablest_at_mid-gap_eV": {"r²SCAN": 0.0, "HSE06": 0.0}, "mean_barrier_eV": {"r²SCAN": 2.01, "r²SCAN+rVV10": 2.03, "PBEsol": 1.86, "HSE06": 1.93, "DD-PBE0": 1.92}, "methods_spread_percent_of_r²SCAN's": 8, "methods_agree_on_the_cells'_order": true, "rates": {"about": "log₁₀ of the rate a second of such a move, from each method's mean barrier, with an assumed prefactor of 10¹³ a second, no field, and the film and the charge unchanged. An error of 0.2 eV is 1.5 powers of ten at 400 °C.", "100 °C": {"r²SCAN": -14.1, "r²SCAN+rVV10": -14.4, "PBEsol": -12.1, "HSE06": -13.1, "DD-PBE0": -12.9, "r²SCAN's_slowest_and_fastest_cells": [-18.0, -10.5]}, "400 °C": {"r²SCAN": -2.0, "r²SCAN+rVV10": -2.2, "PBEsol": -0.9, "HSE06": -1.4, "DD-PBE0": -1.4, "r²SCAN's_slowest_and_fastest_cells": [-4.2, 0.0]}}, "by_cell": {"cell 1": {"search": "201 pulls and 6 bands met 36 sites and 7 converged saddles, in 4,890 force calls, of which the last 3,776 gained little or nothing.", "barrier_eV": {"r²SCAN": 1.82, "r²SCAN+rVV10": 1.84, "PBEsol": 1.67, "HSE06": 1.75, "DD-PBE0": 1.73, "RPA on r²SCAN's orbitals, at Γ only, with a screening cutoff of 400 eV": 1.74}, "r²SCAN": {"lowest_site": {"film's_bonds_changed": "none", "neighbours_Å": "H 2.65, H 2.67, N 2.73, N 2.86, H 2.87, N 2.96, N 3.31", "guest's_Bader_charge_e": 0.86, "cell's_moment_μB": 0, "film's_strain_energy_eV": 0.5, "atoms_within_3.6_Å_of_the_guest_xyz": "H 1.79 0.48 1.89; H 0.36 0.16 -2.64; N 0.40 -2.57 0.83; N -1.98 1.24 -1.64; H -2.23 -1.50 1.01; N -1.28 2.58 0.67; H -0.50 -2.68 1.29; N 0.67 1.13 -2.79; H 2.55 1.51 -0.98; H -0.56 3.10 0.19; N 3.19 -0.87 0.14; H -2.99 0.56 1.39; Si -2.63 2.14 -0.29; Si -0.79 2.04 -2.64; N -0.91 -2.86 -1.69; Si 0.49 -3.35 -0.72; Si 2.91 -0.48 1.82; H 2.71 2.18 0.74"}, "highest_top": {"distance_from_the_lowest_site_Å": 9.2, "film's_bonds_changed_since_then": "none", "neighbours_Å": "H 2.21, H 2.33, H 2.34, N 2.37, H 2.65, N 2.74, N 3.08", "guest's_Bader_charge_e": 0.8, "cell's_moment_μB": 0, "film's_strain_energy_eV": 1.04, "atoms_within_3.6_Å_of_the_guest_xyz": "H -1.09 0.87 1.71; H -1.40 0.91 -1.62; H -0.71 -1.32 1.79; N 1.55 -0.20 -1.78; H 2.00 0.44 1.67; N 1.23 0.51 2.32; H 1.67 0.78 -2.01; N -2.65 -0.72 0.10; Si 0.29 -0.85 2.77; Si -2.49 0.50 1.50; Si -2.60 0.06 -1.47; Si 2.79 -0.85 -0.77; N 2.15 -2.20 0.09; N 3.38 0.40 0.24"}, "hops": [{"top_eV": 0.8, "neighbours_at_the_top_Å": "H 2.32, H 2.36, H 2.41, H 2.55, H 2.68, N 2.81, N 2.88", "next_site_eV": 0.42, "neighbours_there_Å": "H 2.40, H 2.54, H 2.63, H 2.69, N 2.82, N 2.82", "guest_moves_Å": 4.8, "film's_largest_move_Å": 2.0, "lesser_sites_passed": 1}, {"top_eV": 0.89, "neighbours_at_the_top_Å": "H 2.11, H 2.29, N 2.65, N 2.67, N 2.77, N 2.77, N 2.91", "next_site_eV": 0.1, "neighbours_there_Å": "H 2.29, N 2.63, N 2.66, N 2.92, N 2.94", "guest_moves_Å": 4.7, "film's_largest_move_Å": 1.0, "lesser_sites_passed": 2}, {"top_eV": 0.41, "neighbours_at_the_top_Å": "H 2.15, N 2.65, N 2.67, N 2.76, N 2.97", "next_site_eV": 0.24, "neighbours_there_Å": "H 2.41, N 2.60, H 2.72, N 2.88, N 2.88, N 2.93, Si 2.99, N 3.04, N 3.18", "guest_moves_Å": 2.3, "film's_largest_move_Å": 0.8}, {"top_eV": 1.82, "neighbours_at_the_top_Å": "H 2.21, H 2.33, H 2.34, N 2.37, H 2.65, N 2.74, N 3.08", "next_site_eV": 0.47, "neighbours_there_Å": "H 2.44, H 2.57, H 2.63, H 2.64, H 2.66, H 2.79, H 2.86", "guest_moves_Å": 4.4, "film's_largest_move_Å": 0.7}], "film's_bonds_changed_at_the_end": "none", "lasting_change_in_the_film_eV": 0.0}}, "cell 2": {"search": "145 pulls and 11 bands met 32 sites and 12 converged saddles, in 5,015 force calls, of which the last 3,807 gained little or nothing.", "barrier_eV": {"r²SCAN": 1.74, "r²SCAN+rVV10": 1.77, "PBEsol": 1.63, "HSE06": 1.65, "DD-PBE0": 1.64}, "r²SCAN": {"lowest_site": {"film's_bonds_changed": "none", "neighbours_Å": "H 2.52, N 2.68, N 2.72, N 2.76, N 2.85, N 3.01, N 3.05, N 3.22, N 3.26", "guest's_Bader_charge_e": 0.83, "cell's_moment_μB": 0, "film's_strain_energy_eV": 0.5, "atoms_within_3.6_Å_of_the_guest_xyz": "H 1.74 0.49 -1.75; N -2.58 -0.71 0.06; N 0.75 2.60 -0.26; N 2.19 -1.29 -1.06; N -1.01 -1.73 2.02; N 1.31 1.10 -2.44; N 2.34 0.94 1.63; N -2.35 1.87 0.50; Si 1.56 2.46 1.30; N 1.89 -1.80 1.89; N -2.38 0.69 -2.12; Si -3.06 0.49 1.20; N 0.30 -3.11 -1.21; Si -2.41 -2.12 0.99; Si 1.29 -2.17 -2.29; H 3.13 0.97 0.97; Si -2.87 -0.88 -1.64; H 3.02 -0.84 -1.44; Si 2.79 -2.08 0.42; Si -2.63 2.11 -1.21; H 0.54 2.66 2.35"}, "highest_top": {"distance_from_the_lowest_site_Å": 7.5, "film's_bonds_changed_since_then": "none", "neighbours_Å": "N 2.43, N 2.45, N 2.72, N 2.83, N 3.09", "guest's_Bader_charge_e": 0.81, "cell's_moment_μB": 0, "film's_strain_energy_eV": 1.08, "atoms_within_3.6_Å_of_the_guest_xyz": "N 1.60 -1.71 -0.61; N -0.93 2.17 -0.67; H 0.74 -2.22 -0.80; N -0.11 0.15 2.71; N -2.71 -0.02 -0.82; H 0.25 1.09 2.66; Si -2.47 1.54 -0.02; H -0.51 2.87 -0.06; Si 2.04 -2.04 1.04; H 2.54 1.66 0.52; N -1.77 -1.75 1.82; Si -1.79 -0.11 2.57; N -2.30 1.38 1.73; N -0.94 0.88 -3.12; Si -0.67 2.43 -2.38"}, "hops": [{"top_eV": 1.38, "neighbours_at_the_top_Å": "H 2.21, N 2.53, N 2.60, N 2.70, N 2.92, N 3.10, N 3.23", "next_site_eV": 0.41, "neighbours_there_Å": "H 2.23, N 2.74, N 2.76, N 2.80, N 2.82, N 3.02, N 3.05", "guest_moves_Å": 5.2, "film's_largest_move_Å": 1.5, "lesser_sites_passed": 3}, {"top_eV": 1.74, "neighbours_at_the_top_Å": "N 2.43, N 2.45, N 2.72, N 2.83, N 3.09", "next_site_eV": 0.68, "neighbours_there_Å": "H 2.31, H 2.56, N 2.66, N 2.70, N 2.72, N 2.73, N 3.30", "guest_moves_Å": 4.5, "film's_largest_move_Å": 1.5, "lesser_sites_passed": 1}, {"top_eV": 1.31, "neighbours_at_the_top_Å": "H 2.09, H 2.37, H 2.53, N 2.54, N 3.14", "next_site_eV": 1.18, "neighbours_there_Å": "H 2.18, H 2.33, H 2.39, H 2.56, N 2.96", "guest_moves_Å": 2.6, "film's_largest_move_Å": 0.8}], "film's_bonds_changed_at_the_end": "none", "lasting_change_in_the_film_eV": 0.03}}, "cell 3": {"search": "7 paths that a learned potential proposed, 301 pulls and 8 bands met 55 sites and 22 converged saddles, in 10,213 force calls, of which the last 3,695 gained little or nothing.", "barrier_eV": {"r²SCAN": 2.3, "r²SCAN+rVV10": 2.29, "PBEsol": 2.09, "HSE06": 2.23, "DD-PBE0": 2.23}, "r²SCAN": {"lowest_site": {"film's_bonds_changed": "none", "neighbours_Å": "H 2.43, H 2.48, N 2.68, N 2.83, N 2.86, H 2.86, N 2.98, N 2.99, N 2.99, N 3.04, N 3.06", "guest's_Bader_charge_e": 0.81, "cell's_moment_μB": 0, "film's_strain_energy_eV": 0.37, "atoms_within_3.6_Å_of_the_guest_xyz": "H 0.62 1.55 -1.76; H 0.80 -0.81 -2.20; N -0.61 0.82 2.48; N 1.95 -0.59 1.96; N -2.73 0.36 0.78; H 2.28 1.61 0.65; N 2.82 -0.49 -0.81; Si -1.99 -0.17 2.22; Si 0.95 0.52 -2.78; N -2.29 -1.84 -0.55; N -1.51 -1.74 1.90; N -1.62 2.56 -0.26; N -2.19 0.71 -2.01; Si 2.95 0.29 0.77; Si -3.00 -0.28 -0.79; Si 0.85 0.08 3.18; Si -1.25 -2.86 -1.53"}, "highest_top": {"distance_from_the_lowest_site_Å": 8.2, "film's_bonds_changed_since_then": "none", "neighbours_Å": "N 2.36, H 2.38, H 2.38, N 2.46, N 2.60, N 2.67, N 2.69, Si 2.71, Si 2.88, N 3.02", "guest's_Bader_charge_e": 0.76, "cell's_moment_μB": 0, "film's_strain_energy_eV": 1.12, "atoms_within_3.6_Å_of_the_guest_xyz": "N -1.83 1.46 0.28; H -1.08 -0.96 1.89; H -1.70 1.12 1.22; N 2.01 -0.13 1.42; N -2.40 -0.95 -0.37; N -0.13 -2.21 -1.50; N 2.20 0.08 -1.54; Si 2.59 0.81 0.04; Si 1.28 -1.38 -2.17; N 0.60 1.84 2.32; H 2.42 -1.06 1.47; Si -2.83 0.64 -0.87; Si -2.46 -1.14 1.36; H 0.13 -3.00 -0.92; N 2.03 2.50 0.08; Si -1.91 -2.01 -1.67; N -2.14 1.33 -2.33; Si 1.68 0.64 2.96; N 0.44 -0.47 -3.49; Si 0.90 3.20 1.26; Si -1.15 0.33 -3.37"}, "hops": [{"top_eV": 0.64, "neighbours_at_the_top_Å": "H 2.25, H 2.25, N 2.51, N 2.62", "next_site_eV": 0.09, "neighbours_there_Å": "H 2.27, H 2.55, H 2.58, H 2.62, H 2.81, H 2.94, N 3.25", "guest_moves_Å": 3.4, "film's_largest_move_Å": 0.6}, {"top_eV": 1.05, "neighbours_at_the_top_Å": "H 2.35, H 2.41, H 2.50, N 2.63, N 2.77, N 2.80", "next_site_eV": 0.65, "neighbours_there_Å": "H 2.35, H 2.41, H 2.48, H 2.61, N 2.78, N 2.81", "guest_moves_Å": 2.5, "film's_largest_move_Å": 1.8, "lesser_sites_passed": 2}, {"top_eV": 2.3, "neighbours_at_the_top_Å": "N 2.36, H 2.38, H 2.38, N 2.46, N 2.60, N 2.67, N 2.69, Si 2.71, Si 2.88, N 3.02", "next_site_eV": 0.29, "neighbours_there_Å": "H 2.43, H 2.58, N 2.72, H 2.76, N 2.78, N 2.81, N 2.84, N 2.85, N 3.01, N 3.20, N 3.26", "guest_moves_Å": 6.1, "film's_largest_move_Å": 1.1, "lesser_sites_passed": 1}], "film's_bonds_changed_at_the_end": "none", "lasting_change_in_the_film_eV": -0.04}}, "cell 4": {"search": "209 pulls and 9 bands met 55 sites and 10 converged saddles, in 6,943 force calls, of which the last 3,788 gained little or nothing.", "barrier_eV": {"r²SCAN": 2.2, "r²SCAN+rVV10": 2.23, "PBEsol": 2.04, "HSE06": 2.09, "DD-PBE0": 2.08}, "r²SCAN": {"lowest_site": {"film's_bonds_changed": "none", "neighbours_Å": "N 2.66, N 2.84, N 2.90, N 2.95, N 3.05, N 3.06, N 3.19, N 3.24", "guest's_Bader_charge_e": 0.84, "cell's_moment_μB": 0, "film's_strain_energy_eV": 0.44, "atoms_within_3.6_Å_of_the_guest_xyz": "N 1.60 -1.51 -1.50; N 0.18 -2.67 0.97; N 0.38 2.14 -1.91; N -1.31 2.61 0.43; H 0.05 1.47 -2.60; N 2.97 -0.24 0.67; N -2.88 0.52 -0.87; H 2.03 2.21 0.75; N -0.52 1.38 2.83; Si 0.29 -1.97 2.56; H -0.78 -3.00 0.93; N 1.46 -0.68 2.82; Si -2.80 1.69 0.44; N -1.31 -1.24 2.83; Si 2.96 -1.50 -0.49; H -3.34 -0.32 -0.53; Si -0.97 3.04 -1.27; Si 3.16 1.41 0.23; N -2.94 0.63 1.76; H -1.55 0.06 -3.12; Si -1.88 0.36 3.03"}, "highest_top": {"distance_from_the_lowest_site_Å": 8.1, "film's_bonds_changed_since_then": "none", "neighbours_Å": "H 2.08, H 2.32, H 2.32, N 2.70, N 2.84", "guest's_Bader_charge_e": 0.82, "cell's_moment_μB": 0, "film's_strain_energy_eV": 1.39, "atoms_within_3.6_Å_of_the_guest_xyz": "H 0.17 1.22 -1.67; H -1.27 -1.02 1.66; H 1.39 -0.46 -1.80; N -0.65 -0.48 2.27; N 0.93 -2.51 -0.36; H 0.04 -2.65 -0.83; N -2.01 1.68 1.10; H -1.00 -0.57 -2.77; Si 2.05 -1.72 -1.39; Si -1.60 0.97 2.62; H -2.44 -2.13 0.04; Si -0.04 2.62 -1.94; N -2.45 -2.15 -0.98; H 1.98 -1.09 2.67"}, "hops": [{"top_eV": 1.05, "top_is": "the highest point of a pull or a band, as no saddle converged", "neighbours_at_the_top_Å": "H 2.60, H 2.65, N 2.71, H 2.75", "next_site_eV": 0.57, "neighbours_there_Å": "H 2.65, N 2.67, N 2.76, N 2.83", "guest_moves_Å": 2.1, "film's_largest_move_Å": 1.7, "lesser_sites_passed": 1}, {"top_eV": 2.2, "neighbours_at_the_top_Å": "H 2.08, H 2.32, H 2.32, N 2.70, N 2.84", "next_site_eV": 1.29, "neighbours_there_Å": "H 2.27, H 2.54, H 2.56, N 2.57, H 2.58, H 2.59, H 2.69, N 2.78, N 3.01", "guest_moves_Å": 7.3, "film's_largest_move_Å": 1.6, "lesser_sites_passed": 3}, {"top_eV": 2.04, "neighbours_at_the_top_Å": "H 2.09, H 2.23, H 2.55, N 2.57, H 2.63, N 2.69, H 2.77, N 2.79, N 2.96", "next_site_eV": 1.8, "neighbours_there_Å": "H 2.29, H 2.33, H 2.54, N 2.55, H 2.62, H 2.70, N 2.73, N 3.02, N 3.24", "guest_moves_Å": 0.2, "film's_largest_move_Å": 2.0}, {"top_eV": 2.03, "neighbours_at_the_top_Å": "H 2.38, N 2.49, H 2.65, N 2.86, N 2.94, N 3.33", "next_site_eV": 1.53, "neighbours_there_Å": "N 2.46, H 2.48, N 2.63, N 2.75, N 2.79, H 2.85, N 2.94, N 3.04, N 3.20", "guest_moves_Å": 2.2, "film's_largest_move_Å": 0.6}], "film's_bonds_changed_at_the_end": "none", "lasting_change_in_the_film_eV": 0.0}}}, "doubts": ["Some of these results are doubtful; see the notes after them."], "notes_on_the_results": {"doubts": ["In cell 1 a clearly lower chain goes 9.5 Å, so the barrier depends much on the distance that is asked.", "At the lowest site in cell 4, the guest binds to or undoes a flaw of the cell's own (N with 2 bonds), which may hold some of the charge, and may be rarer in a real film."]}, "run_times": ["further relaxations at one charge, in r²SCAN at the searches' cutoff, in our DFT code, 4 runs (133 atoms): 654 to 1,090 s each on 8 vCPUs (AMD EPYC, Intel Xeon).", "a stretch of the search for hops, in r²SCAN at the searches' cutoff, in our DFT code, 11 runs (133 atoms): 1,232 to 7,492 s each on 8 vCPUs (AMD EPYC).", "single points in r²SCAN, with the search for lower states, in our DFT code, 12 runs (132 to 133 atoms): 50 to 367 s each on 8 vCPUs (AMD EPYC, Intel Xeon).", "single points in r²SCAN, then r²SCAN+rVV10, then PBEsol, with the search for lower states, in our DFT code, 9 runs (133 atoms): 76 to 133 s each on 8 vCPUs (AMD EPYC, Intel Xeon).", "single points in HSE06, then DD-PBE0, with the search for lower states, in our DFT code, 9 runs (133 atoms): 12 to 24 s each on one H200.", "relaxations of the film with the guest taken out, in r²SCAN at the searches' cutoff, in our DFT code, 4 runs (132 atoms): 115 to 289 s each on 4 vCPUs (AMD EPYC).", "single point with r²SCAN, then the RPA, in our DFT code, 2 runs (133 atoms): 37 to 41 s each on one H200.", "bands that could complete a lower chain, in r²SCAN at the searches' cutoff, in our DFT code, 3 runs (133 atoms): 37 to 38 s each on one H100.", "searches for saddles and their ends with a learned potential, and not DFT, 2 runs (133 atoms): 155 to 228 s each on one shared H100.", "saddles from proposed paths, in r²SCAN at the searches' cutoff, in our DFT code (133 atoms): 2,180 s on 8 vCPUs (AMD EPYC)."]}